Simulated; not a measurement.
{"formula": "Tb3Fe5O12", "space_group": "Ia-3d", "property": "electric field gradients and quadrupole couplings", "method": {"name": "r²SCAN+U (U = 2.5 eV on Fe)", "program": "our DFT code", "known_error": "In our tests on 74 crystals, none a known magnet or with a U, 83 quadrupole couplings lay typically 10% from the measured ones, but small ones can be far off, and in four salts with nearly degenerate d orbitals Fe's Mössbauer splittings were mostly 1.6 to 3 times too large."}, "notes": ["The gradients are for atoms at rest. Vzz is the tensor's principal value of largest size. A coupling is the size of eQVzz/h, for the isotope's tabulated quadrupole moment Q (Stone, IAEA, INDC(NDS)-0833, 2021). A site's number counts its element's sites in the structure's order.", "The gradients are those of the magnetic state, whose order, uneven filling of the orbitals or slight distortion can give a site a gradient or an asymmetry that the structure's symmetry forbids. Where it makes a site's atoms differ, the largest is given. An NQR line leaves out the hyperfine field of that order, which would split it.", "Any hyperfine field from the 4f moments of Tb is left out.", "The remaining notes are on the crystal's structure and ground state.", "Tb is calculated as trivalent, with its 4f electrons held in the core, so their moment and levels are left out. Its PAW file is pslibrary's, regenerated with an added f projector that was set by agreement with VASP.", "Tb's filled 4f level can really lie above the anions' bands, and narrow the gap greatly.", "In our tests on oxides, the gap in r²SCAN with a U missed measured ones by 0.5 eV on average, and was about as often too wide as too narrow.", "r²SCAN+U can choose the wrong magnetic order, or give one to a crystal that really has none."], "values": {"sites": {"Tb": {"Vzz_1e21_V_per_m2": null}, "Fe1": {"Vzz_1e21_V_per_m2": -2.39, "asymmetry": 0.0}, "Fe2": {"Vzz_1e21_V_per_m2": -5.17, "asymmetry": 0.0}, "O": {"Vzz_1e21_V_per_m2": 3.13, "asymmetry": 0.72, "Vzz_axis": "at 27° to its shortest bond (to Fe)", "isotope": "17O", "quadrupole_coupling_size_MHz": 1.94, "highest_NQR_line_MHz": 0.536}}}, "structure": {"cell": {"a": 12.414}, "sites": [["Tb", "24c", 0.125, 0, 0.25], ["Fe", "16a", 0, 0, 0], ["Fe", "24d", 0.375, 0, 0.25], ["O", "96h", 0.0272, 0.0567, 0.6505]], "relaxed_in": "r²SCAN+U (U = 2.5 eV on Fe)", "starting_structure": "a measured one from the Crystallography Open Database"}, "ground_state": {"method": "r²SCAN+U", "program": "our DFT code", "energy_above_hull_meV_per_atom": 0, "magnetic_order_without_4f_moments": "ferrimagnetic"}, "notes_on_the_results": {"notes": ["In 10²¹ V/m², Vzz comes out as +7.99 (asymmetry 0.61) at Tb. That isn't given as a value, since the 4f electrons are frozen as a round shell, which leaves out their own gradient.", "By Löwdin's projections, O's p orbital along the axis of Vzz holds 1.67 electrons, and the two across it 1.73 each on average. These counts move charge from anions to cations, so they compare only between sites with like neighbours, and to about 0.03 electron. In our tests an imbalance of under 0.2 electron followed the gradient poorly."]}, "run_times": {"this_property": ["Our DFT code, r²SCAN+U single point with electric field gradients (80 atoms, 4×4×4 k-mesh, spin-polarised): 1.8 min on 16 vCPUs (AMD EPYC).", "Our DFT code, r²SCAN+U single point (80 atoms, 4×4×4 k-mesh, spin-polarised): 6.4 min on 16 vCPUs (Intel Xeon).", "Together these used 2.2 vCPU-hours."]}}